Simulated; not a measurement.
{"formula": "TaW", "space_group": "Cmme", "property": "Bader charges", "method": {"name": "r²SCAN, with Bader's analysis of the density", "program": "our DFT code", "known_error": "In our tests on over 100 crystals, our DFT code's and VASP's mean charges of an element differed by 0.01 e in the median, and by about 0.3 e at most, in perchlorates, where our DFT code's match a calculation with all the electrons."}, "notes": ["A Bader charge is not an oxidation state: in a salt it's usually smaller, and in an alloy it also counts how the atoms share the space.", "Our own script averages the atoms' charges, and gives any maximum of the density on a bond between two like atoms of a non-metal or metalloid to those atoms.", "Electrons between the atoms, as in an electride, count as an atom's unless the density has a maximum there.", "The values leave out spin–orbit coupling."], "values": {"mean_charges_e": {"Ta": 0.24, "W": -0.24}, "mean_basin_volumes_Å3": {"Ta": 16.5, "W": 17.2}}, "structure": {"cell": {"a": 3.219, "b": 4.616, "c": 9.067}, "sites": [["Ta", "4g", 0, 0.25, 0.1309], ["W", "4g", 0, 0.25, 0.6192]], "relaxed_in": "r²SCAN", "starting_structure": "a calculated one from the Alexandria database"}, "ground_state": {"method": "r²SCAN", "program": "our DFT code", "energy_above_hull_meV_per_atom": 63, "magnetic_order": "none"}, "notes_on_the_results": {"notes": ["The remaining notes are on the crystal's structure and ground state.", "The crystal lies 63 meV per atom above another structure of this formula, one from OQMD in space group Imma."]}, "run_times": {"this_property": ["Our DFT code, r²SCAN single point with Bader charges (4 atoms, 3,456 k-points): 33 s on 4 vCPUs (AMD EPYC)."]}}